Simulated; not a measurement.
{"formula": "K2Mg(CO3)2", "space_group": "R-3m", "property": "the elastic constants, and the bulk, shear and Young's moduli", "method": {"name": "small strains, starting from the crystal as relaxed in BLYP", "program": "our DFT code", "run_in": "BLYP", "as_run": ["Our DFT code strained the relaxed crystal, in BLYP."], "by_quantity": ["bulk modulus: BLYP, Hill's mean"], "in_general": "The cell is strained slightly along each independent direction, its atoms are relaxed, and the elastic constants are read from the stresses, in the ground state's own method and magnetic order. The moduli are Hill's means for a dense polycrystal at 0 K. They say how a perfect crystal gives at first, and nothing of when it yields or breaks. Our DFT code, VASP or ABINIT gives the forces and stresses, and our own scripts fit the constants to them. Outside our DFT code they also relax the atoms, and they correct VASP's stress for its cutoff."}, "notes": ["Our DFT code strained the relaxed crystal, in BLYP."], "caution": "Some of these results are doubtful; see the notes after them.", "structure": {"cell": {"a": 5.232, "c": 18.165}, "sites": [["K", "6c", 0, 0, 0.2115], ["Mg", "3a", 0, 0, 0], ["C", "6c", 0, 0, 0.402], ["O", "18h", 0.1437, 0.8563, 0.5966]], "relaxed_in": "BLYP", "starting_structure": "a calculated one from the Materials Project"}, "values": {"bulk_modulus_in_GPa": 46, "shear_modulus_in_GPa": 26, "Young's_modulus_in_GPa": 65}, "notes_on_the_results": {"notes": ["Elastic constants in GPa (atoms relaxed under strains of about 1%, x along a and y in the plane of a and b): C₁₁ = 139, C₁₂ = 47.2, C₁₃ = 17.4, C₃₃ = 45.2, C₄₄ = 13.4, C₁₄ = −2.8.", "A polycrystal, by Hill's mean: bulk modulus 45.9 GPa, shear modulus 25.8 GPa, Young's modulus 65.2 GPa, Poisson's ratio 0.26. The crystal is so anisotropic that the mean is only a rough guide, since Reuss's and Voigt's bounds put the bulk modulus between 37.7 and 54.1 GPa and the shear modulus between 21.1 and 30.5 GPa."]}, "run_times": {"this_calculation": ["Our DFT code, BLYP relaxation in a fixed cell for the elastic constants, 4 runs (11 atoms, 196 k-points, 6 steps): 8 to 16 s each on 16 vCPUs (Intel Xeon), summing to 41 s.", "Our DFT code, BLYP relaxation in a fixed cell for the elastic constants (11 atoms, 196 k-points, 1 step): 7 s on 4 vCPUs (AMD EPYC).", "Together these used 11 vCPU-minutes."]}}